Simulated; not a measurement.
{"formula": "C10H8AuCl2N3O3", "space_group": "C2/c", "property": "electric field gradients and quadrupole couplings", "method": {"name": "r²SCAN+rVV10", "program": "dft", "known_error": "These runs use's own PAW data, which differ from the ground state's."}, "notes": ["The gradients are for atoms at rest. Vzz is the tensor's principal value of largest size. A coupling is the size of eQVzz/h, for the isotope's tabulated quadrupole moment Q (Stone, IAEA, INDC(NDS)-0833, 2021). A site's number counts its element's sites in the structure's order.", "Spin–orbit coupling is left out, which can move the gradients at and beside Au. In our tests it moved some heavy elements' by next to nothing, and Bi's in Bi₂Se₃ by over half.", "Our tests had no ²H, and no ¹⁴N in a molecule. Where water or a CH₃, NH₃ or NH₄ group turns, a measured coupling is an average, and can be far smaller."], "caution": "Some of these results are doubtful; see the notes after them.", "structure": {"cell": {"a": 6.747, "b": 13.879, "c": 12.63, "beta": 93.29}, "sites": [["Au", "4e", 0, 0.1701, 0.25], ["C", "8f", 0.0549, 0.0302, 0.8012], ["C", "8f", 0.1124, 0.1127, 0.8568], ["C", "8f", 0.203, 0.0675, 0.4353], ["C", "8f", 0.2155, 0.1033, 0.9545], ["C", "8f", 0.2382, 0.4875, 0.0054], ["O", "4e", 0, 0.5222, 0.25], ["O", "8f", 0.0928, 0.3421, 0.8233], ["N", "4e", 0, 0.6122, 0.25], ["N", "8f", 0.1006, 0.058, 0.3423], ["H", "8f", 0.0769, 0.1835, 0.8246], ["H", "8f", 0.1588, 0.4965, 0.9289], ["H", "8f", 0.2352, 0.1405, 0.461], ["H", "8f", 0.2395, 0.3337, -0.0003], ["Cl", "8f", 0.1211, 0.2878, 0.3615]], "relaxed_in": "r²SCAN+rVV10", "starting_structure": "a measured one from the Crystallography Open Database"}, "values": {"sites": {"Au": {"Vzz_1e21_V_per_m2": -5.59, "asymmetry": 0.93, "Vzz_axis": "along b", "isotope": "197Au", "quadrupole_coupling_size_MHz": 73.9, "highest_NQR_line_MHz": 42.0}, "C1": {"Vzz_1e21_V_per_m2": -2.74, "asymmetry": 0.53}, "C2": {"Vzz_1e21_V_per_m2": 3.71, "asymmetry": 0.34}, "C3": {"Vzz_1e21_V_per_m2": -3.57, "asymmetry": 0.9}, "C4": {"Vzz_1e21_V_per_m2": 4.55, "asymmetry": 0.05}, "C5": {"Vzz_1e21_V_per_m2": 3.6, "asymmetry": 0.24}, "O1": {"Vzz_1e21_V_per_m2": 20.6, "asymmetry": 0.96, "isotope": "17O", "quadrupole_coupling_size_MHz": 12.7, "highest_NQR_line_MHz": 3.39}, "O2": {"Vzz_1e21_V_per_m2": 21.1, "asymmetry": 0.92, "isotope": "17O", "quadrupole_coupling_size_MHz": 13.0, "highest_NQR_line_MHz": 3.49}, "N1": {"Vzz_1e21_V_per_m2": -0.22, "asymmetry": 0.77, "isotope": "14N", "quadrupole_coupling_size_MHz": 0.108, "highest_NQR_line_MHz": 0.101}, "N2": {"Vzz_1e21_V_per_m2": 1.53, "asymmetry": 0.13, "isotope": "14N", "quadrupole_coupling_size_MHz": 0.756, "highest_NQR_line_MHz": 0.593}, "H1": {"Vzz_1e21_V_per_m2": 2.51, "asymmetry": 0.08, "isotope": "2H", "quadrupole_coupling_size_MHz": 0.173, "highest_NQR_line_MHz": 0.133}, "H2": {"Vzz_1e21_V_per_m2": 2.56, "asymmetry": 0.04, "isotope": "2H", "quadrupole_coupling_size_MHz": 0.177, "highest_NQR_line_MHz": 0.134}, "H3": {"Vzz_1e21_V_per_m2": 2.6, "asymmetry": 0.09, "isotope": "2H", "quadrupole_coupling_size_MHz": 0.18, "highest_NQR_line_MHz": 0.139}, "H4": {"Vzz_1e21_V_per_m2": 2.74, "asymmetry": 0.03, "isotope": "2H", "quadrupole_coupling_size_MHz": 0.19, "highest_NQR_line_MHz": 0.143}, "Cl": {"Vzz_1e21_V_per_m2": 29.4, "asymmetry": 0.11, "isotope": "35Cl", "quadrupole_coupling_size_MHz": 58.1, "highest_NQR_line_MHz": 29.1}}}, "ground_state": {"method": "r²SCAN+rVV10", "program": "dft", "energy_above_hull_meV_per_atom": 420, "magnetic_order": "none"}, "notes_on_the_results": {"notes": ["By Löwdin's projections in the DFT code, Au's d orbitals hold 9.13 electrons, and dxy + dx²−y² − (dxz + dyz)/2 − dz² is +0.35, with z along the axis of Vzz. These counts move charge from anions to cations, so they compare only between sites with like neighbours, and to about 0.03 electron. A positive imbalance makes Vzz more positive, but uneven p orbitals, which aren't counted, often outweigh it.", "The gradient at Au is less sure than the known error says. Those of linear gold(I) were 11 to 38% too small, and those of square-planar gold(III) up to 1.9 mm/s off, most of all where the measured one is near zero.", "Where the asymmetry is near 1, Vzz's sign and axis say little.", "The remaining notes are on the crystal's structure and ground state.", "Its volume ends 6% smaller than in the measured structure from which it began. The calculation leaves out thermal and zero-point expansion.", "In our tests on crystals of molecules, so narrow a gap in r²SCAN+rVV10 was typically 25 to 40% narrower than HSE06's."]}, "run_times": {"this_property": ["r²SCAN+rVV10 single point with electric field gradients (54 atoms, 75 k-points): 79 s on 4 vCPUs (Intel Xeon).", "r²SCAN+rVV10 single point (54 atoms, 75 k-points): 22 s on 16 vCPUs (AMD EPYC).", "Together these used 11 vCPU-minutes."]}}